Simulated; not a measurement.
{"series": "A metal's adatom takes a ligand from the terrace and desorbs (the element that it takes: Cl; the atoms of that element that it already has: 4; its other ligands, which are O atoms: 0; the atoms of that element on the cell's terrace: 6)", "what_changes": "the metal and its face", "about": "These values are gathered from the members' own records, and the series may have further members that aren't given here. A pair of members is compared in the methods that have both. The methods disagree on it if two put it in opposite orders, each by more than any stated margin, and it's otherwise too close to tell if one is within that margin. Signs are counted likewise. A percentage is null where the mean size is within the margin. Agreement between methods doesn't show that they're right.", "quantities": [{"quantity": "the barrier to the ligand's uptake, from the lowest earlier minimum, in eV", "methods_and_checks": ["Plane-wave PAW DFT on slabs in the DFT code, with no zero-point terms. A learned potential proposed the structures, r²SCAN+rVV10 converged them, and any other method is a single point on those. This sort of step hasn't been checked against measurements. In a related check of 14 measured bonds of H, O, Cl and I atoms to metals, r²SCAN+rVV10 overbound by a mean 12% (28% in the four with a halogen), where RPBE erred by 5%. RPBE has no dispersion term, so can put a state that dispersion binds, as it does a large adsorbed molecule, far too high. The methods' agreement is therefore also counted without it. Each member's path starts from just one arrangement. So a difference of several tenths of an eV, or as much as a barrier itself, may only reflect the side from which the ligand comes, or a missed path."]}, {"quantity": "the reaction energy of the ligand's uptake, to the lowest adsorbed product found, in eV"}, {"quantity": "the desorption energy of the lowest adsorbed product found, in eV"}, {"quantity": "the reaction energy, to the product in the gas, in eV", "methods_and_checks": ["Plane-wave PAW DFT on slabs in the DFT code, with no zero-point terms. A learned potential proposed the structures, r²SCAN+rVV10 converged them, and any other method is a single point on those. This sort of step hasn't been checked against measurements. In a related check of 14 measured bonds of H, O, Cl and I atoms to metals, r²SCAN+rVV10 overbound by a mean 12% (28% in the four with a halogen), where RPBE erred by 5%. RPBE has no dispersion term, so can put a state that dispersion binds, as it does a large adsorbed molecule, far too high. The methods' agreement is therefore also counted without it."], "agreement": {"margin": 0.03, "all methods but RPBE": {"on_each_pair's_order": {"agree": 10, "disagree": 0}}, "all methods": {"on_each_pair's_order": {"agree": 9, "disagree": 1}}, "rev-vdW-DF2 against r²SCAN+rVV10": {"on_each_pair's_order": {"agree": 10, "disagree": 0}, "mean_difference": -0.666, "mean_absolute_difference_as_percent_of_the_mean_size": 11.2}, "RPBE against r²SCAN+rVV10": {"on_each_pair's_order": {"agree": 9, "disagree": 1}, "mean_difference": -3.27, "mean_absolute_difference_as_percent_of_the_mean_size": 55.1}}}]}